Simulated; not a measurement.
{"formula": "IrSbBr6", "space_group": "C2", "property": "spin–orbit splittings at the band edges", "method": {"name": "r²SCAN with spin–orbit coupling", "program": "dft", "known_error": "In our tests on 11 semiconductors with no atom heavier than tellurium, r²SCAN's split-off energies were typically 5% under the measured ones (in Carrier and Wei, arXiv:cond-mat/0403409), while its gaps are usually too narrow, and its spin splittings have had only one test against measurement (Sakano et al., arXiv:1205.3005)."}, "notes": ["The bands, and so the gap, were made self-consistent with spin–orbit coupling, with no atom moved.", "Coordinates of k are in the reciprocal axes of the conventional cell.", "The remaining notes are on the crystal's structure and ground state.", "In our tests on compounds of Rh, Ir, Pd, Pt or Au with oxygen or a halogen, the gap in r²SCAN+rVV10 was typically 30 to 50% narrower than HSE06's, which may itself be too wide."], "values": {"r²SCAN_gap_without_the_coupling_eV": 1.46, "r²SCAN_gap_with_the_coupling_eV": 1.37, "valence_top_at": "near k = (0.53, 0, 0.01)", "conduction_bottom_at": "near k = (0, 0.83, 0.5)", "valence_spin_splitting_meV": 320, "conduction_spin_splitting_meV": 23, "conduction_spin_splitting_coefficient_α_eV_Å": 0.13}, "structure": {"cell": {"a": 6.722, "b": 11.672, "c": 6.533, "beta": 109.68}, "sites": [["Ir", "2a", 0, 0, 0], ["Sb", "2a", 0, 0.3326, 0], ["Br", "4c", 0.225, 1.0021, 0.7638], ["Br", "4c", 0.2303, 0.1475, 0.2476], ["Br", "4c", 0.2256, 0.85, 0.2438]], "relaxed_in": "r²SCAN+rVV10", "starting_structure": "a calculated one from the Open Quantum Materials Database"}, "ground_state": {"method": "r²SCAN+rVV10", "program": "dft", "energy_above_hull_meV_per_atom": 41, "magnetic_order": "none"}, "notes_on_the_results": {"notes": ["Without the coupling, neither edge is a threefold level that lies clear of the other bands, so no split-off energy is given.", "Spins at the valence edge: the band's two branches lie 317 meV apart, with their spins along [2 0 3]. The edge is a valley away from the k-points at which time reversal makes them meet, so it has no linear coefficient. Of such points the band comes nearest to the edge at the zone-boundary point k = (0, 0, 0.5), 49 meV lower, near which its branches part by 2αk, with α of 0.69 eV Å along [0 1 0], 0.59 roughly along [1 0 0], and next to nothing at right angles to both.", "Spins at the conduction edge: the band's two branches lie 23 meV apart. The edge lies 0.090 Å⁻¹ from the zone-boundary point k = (0, 1, 0.5), where time reversal makes them meet, and 5.5 meV lower than the band there. Near that point they part by 2αk, with a linear coefficient α of 0.13 eV Å along [0 1 0] and next to nothing across it. The spins keep mostly to one axis, along [0 1 0]. Their component along it makes up 97% of their squared length, with each direction of k weighted by its splitting squared. Rashba's pattern makes up 0% of the spins' squared length, with the same weights."]}, "run_times": {"this_property": ["r²SCAN single point, 2 runs (8 atoms): 12 s (36 k-points) and 33 s (180 k-points) on 4 vCPUs (Intel Xeon).", "r²SCAN single point with band energies, 2 runs (8 atoms, 36 k-points): 33 s (bands at 56 k-points) and 46 s (bands at 99 k-points) on 4 vCPUs (Intel Xeon).", "r²SCAN+SOC single point with band energies (8 atoms, 36 k-points, with a search for the band edges over many further k-points): 23 s on 16 vCPUs (Intel Xeon).", "Together these used 14 vCPU-minutes."]}}